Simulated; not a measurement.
{"material": "ZrC on AlN(0001)", "family": "contacts to nitride semiconductors", "design": {"semiconductor": "AlN", "face": "(0001)", "contact": "ZrC"}, "name": "ZrC on AlN(0001)", "semiconductor": "AlN", "semiconductor_face": "(0001)", "contact": "ZrC", "contact_structure": "rock salt", "contact_space_group": "Fm-3m", "spin": "none, so any magnetic order is left out", "terminating_element": null, "segregated_element": null, "method": "Periodic cells of alternating semiconductor and contact, each with two interfaces and its own orientation of the contact, which takes the strain. The learned potential PET-MAD chose each cell's endings and arrangement. Our DFT code then relaxed all but the semiconductor's middle in r²SCAN (PAW, 480 eV). A barrier joins r²SCAN's Fermi level to the bulk's HSE06 band edges through the electrostatic potential in that middle, with spin–orbit coupling in the valence edge. It is the named face's, and the interface energy is the mean of that face's and the opposite one's. The interface energy is against the bulk semiconductor and the strained contact, whose strain energy is the learned potential's, at the chemical potentials given, which are in the middle of any range that is left free, and against the pure element for any added atoms. That with no reservoir has each cell at the potentials that favour it least, of those that the two crystals allow. A relaxation has settled once its forces are under 0.12 eV/Å and the next step promises under 0.03 eV, or once they are under 0.35 eV/Å and two steps have gained under 0.03 eV.", "check_against_measurements": {"summary": "This method failed its comparison with measurements on such contacts. Against published electron barriers of 13 contacts on GaN and AlN, it was 1.16 eV off (root mean square), though studies of n-type and p-type layers differ by more than that among themselves. Within one study, the difference between two contacts was 1.00 eV off, which is worse than the 0.42 eV of predicting none. AlGaN₂, BN, most compounds and interface energies are unchecked. That comparison came before the search was made to favour stoichiometric faces, and a rerun of most of its cases was still worse than predicting none. The calculated gaps of GaN and AlN are 3.15 and 5.61 eV, against a measured 3.43 (Liu et al., MRS Proceedings) and 6.02 (Physical Review B 82, 075208, 2010). So these values are this method's, and aren't known to be a real contact's.", "properties": {}}, "notes": ["with one cell, the barrier is that of the arrangement found, and another search could give a different one", "on this polar face the barrier is rough, as the potential's slope in the semiconductor's middle is followed in a straight line to the face", "every interface is clean and at 0 K; the search lets the outer 3 to 4 Å of each crystal mix, which for a reactive metal can take up most or all of the contact, as that may be only 11 Å thick", "the search is short and can miss the lowest arrangement, and the barriers have no image lowering or band bending", "the k-mesh is shifted to leave out the zone's centre, so states at a band's very edge aren't sampled; a negative barrier means that the Fermi level lies in the band, and its size is rough", "VASP supplied the band edges' small steps from the k-mesh to the true extrema, and the spin–orbit shift", "in choosing the cells, any more or less N than a stoichiometric face has was priced at whichever end of the semiconductor's range of chemical potentials favours it least", "the search could add or remove outer atoms, so the element that meets the contact needn't be the one that usually ends this face"], "electron_barrier_eV": 3.5, "hole_barrier_eV": 2.1, "hse06_band_gap_eV": 5.61, "interface_energy_J_per_m2": 1.74, "interface_energy_with_no_reservoir_J_per_m2": 2.77, "values_are": "means over the cells", "cells_without_a_result": 0, "barrier_standard_error_eV": 0.27, "barrier_standard_error_is": "from the 0.27 eV by which such a contact's cells usually scatter", "chemical_potentials_against_the_elements_eV": {"Al": -1.63, "N": -1.63, "Zr": -1.07, "C": -1.07}, "cells": [{"contact_face": "(111)", "contact_strains_percent": [-6.8, -6.8], "area_angstrom2": 25.1, "formula": "C12Al27N27Zr15", "electron_barrier_eV": 3.5, "hole_barrier_eV": 2.1, "interface_energy_J_per_m2": 1.74, "rough_electron_barrier_at_the_opposite_face_eV": 0.24, "k_mesh": [6, 6, 1], "largest_force_eV_per_angstrom": 0.027, "relaxation_settled": true, "thickest_mixed_layer_angstrom": 0.0, "contact_atoms": 27, "contact_atoms_over_3.6_angstrom_from_the_semiconductors": 21, "structure_from_the_learned_potential": {"lattice_angstrom": [[0.0, 5.38, 0.0], [-4.659, -2.69, 0.0], [0.003, 0.0, 36.081]], "species": ["Zr", "Zr", "Zr", "C", "C", "C", "Zr", "Zr", "Zr", "N", "N", "N", "Al", "Al", "Al", "N", "N", "N", "Al", "Al", "Al", "N", "N", "N", "Al", "Al", "Al", "N", "N", "N", "Al", "Al", "Al", "N", "N", "N", "Al", "Al", "Al", "N", "N", "N", "Al", "Al", "Al", "N", "N", "N", "Al", "Al", "Al", "N", "N", "N", "Al", "Al", "Al", "N", "N", "N", "Al", "Al", "Al", "Zr", "Zr", "Zr", "C", "C", "C", "Zr", "Zr", "Zr", "C", "C", "C", "Zr", "Zr", "Zr", "C", "C", "C"], "cartesian_positions_angstrom": [[-3.105, -0.002, -14.922], [-1.552, 2.687, -14.922], [0.001, -0.002, -14.922], [-1.553, -0.899, -13.439], [-3.106, 1.791, -13.439], [-0.0, 1.791, -13.439], [-3.106, -1.795, -12.197], [-1.553, 0.895, -12.197], [-0.0, 3.585, -12.197], [-3.105, -0.002, -10.376], [-1.552, 2.688, -10.376], [-4.658, -2.692, -10.376], [-1.552, -0.898, -9.655], [-3.105, 1.791, -9.655], [-4.658, -0.898, -9.655], [-3.106, 1.792, -7.807], [-1.553, -0.897, -7.807], [0.0, 1.792, -7.807], [-1.553, 2.689, -7.156], [-3.106, -0.001, -7.156], [-0.0, -0.001, -7.156], [-3.106, -0.001, -5.294], [-0.0, -0.001, -5.294], [-1.553, 2.689, -5.294], [-0.0, 1.793, -4.659], [-1.553, 4.482, -4.659], [-3.106, 1.793, -4.659], [0.0, 1.793, -2.781], [-1.553, 4.483, -2.781], [-3.106, 1.793, -2.781], [-3.106, 0.0, -2.193], [0.0, 0.0, -2.193], [-1.553, 2.69, -2.193], [-3.106, 0.0, -0.294], [0.0, 0.0, -0.294], [-1.553, 2.69, -0.294], [0.0, 1.793, 0.294], [-1.553, 4.483, 0.294], [-3.106, 1.793, 0.294], [0.0, 1.793, 2.193], [-1.553, 4.483, 2.193], [-3.106, 1.793, 2.193], [-3.106, 0.0, 2.781], [0.0, 0.0, 2.781], [-1.553, 2.69, 2.781], [-3.106, 0.0, 4.69], [0.0, -0.0, 4.69], [-1.552, 2.69, 4.69], [0.0, 1.793, 5.262], [-1.553, 4.484, 5.262], [-3.106, 1.794, 5.262], [-3.106, 1.794, 7.176], [0.0, 1.795, 7.176], [-1.552, -0.896, 7.176], [-1.553, 2.691, 7.74], [0.0, 0.002, 7.74], [-3.105, 0.001, 7.74], [-0.003, 0.001, 9.655], [-1.556, 2.69, 9.655], [-3.109, 0.001, 9.655], [-3.109, 1.794, 10.25], [-0.003, 1.794, 10.25], [-1.556, -0.896, 10.25], [-4.654, 2.688, 12.746], [-1.548, 2.688, 12.746], [-3.101, -0.002, 12.746], [-4.654, -0.901, 14.072], [-1.548, 4.479, 14.072], [-3.101, 1.789, 14.072], [-4.655, 0.893, 15.52], [-3.102, 3.583, 15.52], [-1.549, 0.893, 15.52], [-1.548, 2.687, 16.92], [-3.101, -0.003, 16.92], [-4.654, 2.687, 16.92], [-4.655, -0.899, 18.344], [-1.549, 4.48, 18.344], [-3.102, 1.791, 18.344], [-3.102, 3.584, 19.765], [-4.655, 0.894, 19.765], [-1.549, 0.894, 19.765]]}, "structure_relaxed_in_r2scan": {"lattice_angstrom": [[0.0, 5.38, 0.0], [-4.659, -2.69, 0.0], [0.01, -0.006, 36.108]], "species": ["Zr", "Zr", "Zr", "C", "C", "C", "Zr", "Zr", "Zr", "N", "N", "N", "Al", "Al", "Al", "N", "N", "N", "Al", "Al", "Al", "N", "N", "N", "Al", "Al", "Al", "N", "N", "N", "Al", "Al", "Al", "N", "N", "N", "Al", "Al", "Al", "N", "N", "N", "Al", "Al", "Al", "N", "N", "N", "Al", "Al", "Al", "N", "N", "N", "Al", "Al", "Al", "N", "N", "N", "Al", "Al", "Al", "Zr", "Zr", "Zr", "C", "C", "C", "Zr", "Zr", "Zr", "C", "C", "C", "Zr", "Zr", "Zr", "C", "C", "C"], "cartesian_positions_angstrom": [[-3.114, 0.005, -14.932], [-1.561, 2.695, -14.932], [-0.008, 0.005, -14.932], [-1.56, -0.892, -13.458], [-3.114, 1.798, -13.458], [-0.008, 1.798, -13.458], [-3.112, -1.789, -12.203], [-1.559, 0.9, -12.203], [-0.006, 3.59, -12.203], [-3.106, 0.0, -10.311], [-1.553, 2.69, -10.311], [-4.659, -2.69, -10.311], [-1.553, -0.896, -9.66], [-3.106, 1.794, -9.66], [-4.659, -0.896, -9.66], [-3.105, 1.793, -7.775], [-1.552, -0.897, -7.775], [0.001, 1.793, -7.775], [-1.552, 2.69, -7.169], [-3.105, -0.0, -7.169], [0.0, -0.0, -7.169], [-3.106, -0.0, -5.28], [0.0, -0.0, -5.28], [-1.553, 2.69, -5.28], [0.0, 1.793, -4.671], [-1.553, 4.483, -4.671], [-3.106, 1.793, -4.671], [0.0, 1.793, -2.781], [-1.553, 4.483, -2.781], [-3.106, 1.793, -2.781], [-3.106, 0.0, -2.193], [0.0, 0.0, -2.193], [-1.553, 2.69, -2.193], [-3.106, 0.0, -0.294], [0.0, 0.0, -0.294], [-1.553, 2.69, -0.294], [0.0, 1.793, 0.294], [-1.553, 4.483, 0.294], [-3.106, 1.793, 0.294], [0.0, 1.793, 2.193], [-1.553, 4.483, 2.193], [-3.106, 1.793, 2.193], [-3.106, 0.0, 2.781], [0.0, 0.0, 2.781], [-1.553, 2.69, 2.781], [-3.106, -0.0, 4.669], [0.0, 0.0, 4.669], [-1.553, 2.69, 4.669], [0.0, 1.793, 5.279], [-1.553, 4.483, 5.279], [-3.106, 1.793, 5.279], [-3.105, 1.793, 7.167], [0.0, 1.793, 7.167], [-1.553, -0.897, 7.167], [-1.552, 2.69, 7.777], [0.0, -0.0, 7.777], [-3.106, -0.0, 7.777], [0.001, -0.0, 9.664], [-1.552, 2.689, 9.664], [-3.105, -0.0, 9.664], [-3.105, 1.793, 10.298], [0.001, 1.793, 10.298], [-1.552, -0.897, 10.298], [-4.661, 2.691, 12.831], [-1.555, 2.691, 12.831], [-3.108, 0.001, 12.831], [-4.66, -0.896, 14.129], [-1.554, 4.483, 14.129], [-3.107, 1.794, 14.129], [-4.659, 0.896, 15.611], [-3.106, 3.586, 15.611], [-1.553, 0.896, 15.611], [-1.554, 2.69, 16.973], [-3.107, 0.0, 16.973], [-4.66, 2.69, 16.973], [-4.658, -0.897, 18.394], [-1.552, 4.482, 18.394], [-3.105, 1.792, 18.394], [-3.105, 3.586, 19.798], [-4.658, 0.896, 19.798], [-1.552, 0.896, 19.798]]}}], "notes_on_the_results": {"notes": ["the search could add or remove atoms at the chemical potentials given, as if from a reservoir, and the interface energy includes what that gained; had the two crystals been their only source, with pure elements left over, the same cells would give 2.77 J/m², or less if those elements reacted in turn"]}, "run_times": ["structure search with the learned potential PET-MAD, 2 runs (81 to 189 atoms): 564 to 576 s each on 16 vCPUs (AMD EPYC, Intel Xeon).", "r²SCAN relaxation in our DFT code (81 atoms): 86 s on 16 vCPUs (AMD EPYC).", "r²SCAN single point in our DFT code (81 atoms): 93 s on 16 vCPUs (AMD EPYC)."]}